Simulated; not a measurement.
{"formula": "La2PtCu3As4", "space_group": "P-4m2", "property": "Bader charges", "method": {"name": "r²SCAN, with Bader's analysis of the density", "program": "our DFT code", "known_error": "In our tests on over 100 crystals, our DFT code's and VASP's mean charges of an element differed by 0.01 e in the median, and by about 0.3 e at most, in perchlorates, where our DFT code's match a calculation with all the electrons."}, "notes": ["Sites are numbered by element in the order of the structure's list, and are given only where an element's atoms differ by 0.05 e or more.", "A Bader charge is not an oxidation state: in a salt it's usually smaller, and in an alloy it also counts how the atoms share the space.", "Our own script averages the atoms' charges, and gives any maximum of the density on a bond between two like atoms of a non-metal or metalloid to those atoms.", "Electrons between the atoms, as in an electride, count as an atom's unless the density has a maximum there.", "The values leave out spin–orbit coupling."], "structure": {"cell": {"a": 4.381, "c": 9.755}, "sites": [["La", "2g", 0, 0.5, 0.2475], ["Pt", "1a", 0, 0, 0], ["Cu", "1b", 0.5, 0.5, 0], ["Cu", "2g", 0, 0.5, 0.6181], ["As", "1c", 0.5, 0.5, 0.5], ["As", "1d", 0, 0, 0.5], ["As", "2g", 0, 0.5, 0.8638]], "relaxed_in": "r²SCAN", "starting_structure": "a calculated one from the Alexandria database"}, "values": {"mean_charges_e": {"La": 1.63, "Pt": -0.82, "Cu": 0.07, "As": -0.66}, "charges_of_unlike_sites_e": {"Cu1": 0.16, "Cu2": 0.02}, "mean_basin_volumes_Å3": {"La": 21.3, "Pt": 21.4, "Cu": 13.4, "As": 20.8}}, "ground_state": {"method": "r²SCAN", "program": "our DFT code", "energy_above_hull_meV_per_atom": 108, "magnetic_order": "none"}, "run_times": {"this_property": ["Our DFT code, r²SCAN single point with Bader charges (10 atoms, 486 k-points): 50 s on 4 vCPUs (AMD EPYC)."]}}